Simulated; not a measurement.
{"formula": "CuCo2(PO4)2", "space_group": "P-1", "property": "altermagnetism and spin splitting", "method": {"name": "r²SCAN+U (U = 2.3 eV on Co)", "program": "dft", "known_error": "Its classing of a given order agreed with a second analysis for all 137 antiferromagnets in our tests, so it is as sure as the calculated order and structure."}, "notes": ["These values belong to the calculated collinear order, which may well not be the real one, and another order would have others.", "In the calculated order, spins are opposed in all of the Co–Co pairs at 3.08 Å and in all of the Co–Cu pairs at 3.34 Å. The real crystal's pattern can be another.", "The remaining notes are on the crystal's structure and ground state.", "r²SCAN+U can choose the wrong magnetic order, or give one to a crystal that really has none."], "caution": "The crystal's structure or ground state is in some doubt; see the notes after the results.", "values": {"is_altermagnet": false, "largest_spin_moment_within_a_sphere_μB": 2.59}, "structure": {"cell": {"a": 4.819, "b": 5.241, "c": 6.482, "alpha": 72.38, "beta": 86.6, "gamma": 68.45}, "sites": [["Cu", "1a", 0, 0, 0], ["Co", "2i", 0.289, 0.2486, 0.3171], ["P", "2i", 0.3608, 0.3522, 0.782], ["O", "2i", 0.1546, 0.6584, 0.6684], ["O", "2i", 0.2361, 0.2242, -0.0022], ["O", "2i", 0.3281, 0.6442, 0.1687], ["O", "2i", 0.3969, 0.1552, 0.638]], "relaxed_in": "r²SCAN+U (U = 2.3 eV on Co)", "starting_structure": "a calculated one from the Open Quantum Materials Database"}, "ground_state": {"method": "r²SCAN+U", "program": "dft", "energy_above_hull_meV_per_atom": 0, "magnetic_order": "antiferromagnetic", "kind_of_order_is_decided_in_this_method": false}, "notes_on_the_results": {"notes": ["It isn't an altermagnet, since a translation takes one spin's atoms to the other's, which makes the two spins' bands the same at every k-point. None of the orders that were searched is one.", "The remaining notes are on the crystal's structure and ground state.", "The magnetic order is undecided, since the lowest states are too close to rank with confidence.", "The crystal has moments on Cu, which has no U, and in our tests on such compounds the gap in r²SCAN+U was typically a third of HSE06's."]}}